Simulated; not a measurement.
{"formula": "Y3RhIr2In2Sn", "space_group": "Amm2", "property": "Mössbauer parameters", "of": {"nucleus": "193Ir"}, "method": {"name": "r²SCAN", "program": "dft", "known_error": "These runs use's own PAW data, which differ from the ground state's."}, "notes": ["Spin–orbit coupling is left out, which can move the gradients at and beside Ir, In and Sn. In our tests it moved some heavy elements' by next to nothing, and Bi's in Bi₂Se₃ by over half."], "values": {"sites": {"Ir": {"isomer_shift_mm_per_s": 1.23, "quadrupole_splitting_mm_per_s": 5.07, "Vzz_1e21_V_per_m2": 32.3, "asymmetry": 0.32, "Vzz_axis": "along a"}}}, "structure": {"cell": {"a": 3.895, "b": 13, "c": 7.501}, "sites": [["Y", "2a", 0, 0, 0], ["Y", "4d", 0, 0.2046, 0.385], ["Rh", "2a", 0, 0, 0.5832], ["Ir", "4e", 0.5, 0.1647, 0.0935], ["In", "4e", 0.5, 0.128, 0.7183], ["Sn", "2b", 0.5, 0, 0.3358]], "relaxed_in": "r²SCAN", "starting_structure": "a calculated one from the Open Quantum Materials Database"}, "ground_state": {"method": "r²SCAN", "program": "dft", "energy_above_hull_meV_per_atom": 3, "magnetic_order": "none"}, "notes_on_the_results": {"notes": ["The parameters are for atoms at rest. Velocities are for the γ ray of 73 keV. The splitting has the sign of eQVzz, for the ground level's tabulated quadrupole moment Q of +751 mb (Stone, IAEA, INDC(NDS)-0833, 2021).", "By Löwdin's projections in the DFT code, Ir's d orbitals hold 8.23 electrons, and dxy + dx²−y² − (dxz + dyz)/2 − dz² is −0.04, with z along the axis of Vzz. These counts move charge from anions to cations, so they compare only between sites with like neighbours, and to about 0.03 electron. A positive imbalance makes Vzz more positive, but uneven p orbitals, which aren't counted, often outweigh it.", "The isomer shift is against Ir metal, from the density at the nucleus by a straight line that is fitted to the measured shifts of 7 sites. So few sites make the known error itself unsure, and five of them are complex ions, which we calculated in salts of our own choice."]}, "run_times": {"this_property": ["r²SCAN single point with electric field gradients (9 atoms, 2,112 k-points): 4.4 min on 4 vCPUs (Intel Xeon).", "r²SCAN single point with electric field gradients on a coarser k-mesh as a check (9 atoms, 1,040 k-points): 74 s on 4 vCPUs (Intel Xeon).", "r²SCAN single point (9 atoms, 480 k-points): 51 s on 4 vCPUs (AMD EPYC).", "Together these used 26 vCPU-minutes."]}}